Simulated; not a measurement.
{"formula": "AuSnGeAs", "space_group": "R3m", "property": "Mössbauer parameters", "of": {"nucleus": "197Au"}, "method": {"name": "r²SCAN+rVV10", "program": "dft", "known_error": "Those of linear gold(I) were 11 to 38% too small, and those of square-planar gold(III) up to 1.9 mm/s off, most of all where the measured one is near zero."}, "notes": ["Spin–orbit coupling is left out, which can move the gradients at and beside Au and Sn. In our tests it moved some heavy elements' by next to nothing, and Bi's in Bi₂Se₃ by over half.", "The line was fitted to shifts from −1.47 to +2.45 mm/s, so one outside that range may be further off."], "structure": {"cell": {"a": 3.855, "c": 23.494}, "sites": [["Au", "3a", 0, 0, 0], ["Sn", "3a", 0, 0, 0.3967], ["Ge", "3a", 0, 0, 0.8955], ["As", "3a", 0, 0, 0.5139]], "relaxed_in": "r²SCAN+rVV10", "starting_structure": "a calculated one from the Alexandria database"}, "values": {"sites": {"Au": {"isomer_shift_mm_per_s": null, "quadrupole_splitting_mm_per_s": -3.33, "Vzz_1e21_V_per_m2": -31.4, "asymmetry": 0.0, "Vzz_axis": "along c (towards a neighbouring Ge)"}}}, "ground_state": {"method": "r²SCAN+rVV10", "program": "dft", "energy_above_hull_meV_per_atom": 126, "magnetic_order": "none"}, "notes_on_the_results": {"notes": ["The parameters are for atoms at rest. Velocities are for the γ ray of 77.3 keV. The splitting has the sign of eQVzz, for the ground level's tabulated quadrupole moment Q of +547 mb (Stone, IAEA, INDC(NDS)-0833, 2021).", "At Au the isomer shift comes out as +4.25 mm/s.", "By Löwdin's projections in the DFT code, Au's d orbitals hold 9.64 electrons, and dxy + dx²−y² − (dxz + dyz)/2 − dz² is +0.07, with z along the axis of Vzz. These counts move charge from anions to cations, so they compare only between sites with like neighbours, and to about 0.03 electron. A positive imbalance makes Vzz more positive, but uneven p orbitals, which aren't counted, often outweigh it.", "The isomer shift is against a source in Pt, from the density at the nucleus by a straight line that is fitted to the measured shifts of 12 sites. It misses those by nearly a fifth of their range, so the shift isn't given as a value.", "The remaining notes are on the crystal's structure and ground state.", "The crystal's relaxation began in space group Cm with 4 atoms in the primitive cell, and ended within 0.03 Å of the higher symmetry of space group R3m."]}, "run_times": {"this_property": ["r²SCAN+rVV10 single point with electric field gradients (4 atoms, 10,933 k-points): 4.0 min on 16 vCPUs (Intel Xeon).", "r²SCAN+rVV10 single point with electric field gradients on a coarser k-mesh as a check (4 atoms, 3,888 k-points): 4.5 min on 4 vCPUs (Intel Xeon).", "r²SCAN+rVV10 single point (4 atoms, 2,268 k-points): 24 s on 16 vCPUs (AMD EPYC).", "Together these used 89 vCPU-minutes."]}}